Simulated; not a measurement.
{"formula": "Bi2W2O9", "space_group": "Pbcn", "property": "effective masses", "method": {"name": "r²SCAN without spin–orbit coupling or phonons, as the bare bands' conductivity masses, averaged over each edge's carriers at 300 K", "program": "The DFT code and BoltzTraP2 26.3.1", "known_error": "We have no test on bands as narrow as its holes', whose masses depend strongly on the functional, and whose real carriers often hop as small polarons, while in our tests the electrons' masses of 12 semiconductors were 8% off HSE06's."}, "notes": ["A carrier's mass is the harmonic mean over directions.", "The distance to the next band is the least at one k-point, among the states within 0.1 eV of the edge.", "Spin–orbit coupling on its heavy atoms can change the masses markedly.", "Values are capped at 50 mₑ. A heavier mass is only rough, and the interpolation's noise can make it far too light.", "Coordinates of k are in the reciprocal axes of the conventional cell."], "structure": {"cell": {"a": 23.837, "b": 5.437, "c": 5.458}, "sites": [["Bi", "8d", 0.1963, 0.2282, 0.134], ["W", "8d", 0.0764, 0.2543, 0.6666], ["O", "4c", 0, 0.6911, 0.25], ["O", "8d", 0.0655, 0.0423, 0.4256], ["O", "8d", 0.0879, 0.4695, 0.9937], ["O", "8d", 0.1514, 0.1809, 0.7269], ["O", "8d", 0.2498, 0.0121, 0.414]], "relaxed_in": "r²SCAN", "starting_structure": "a measured one from the Crystallography Open Database"}, "values": {"electron_mass_mₑ": 1.6, "electron_masses_by_direction_mₑ": {"along c": 0.76, "along b": 2.0, "along a": "over 50"}, "electron_density_of_states_mass_mₑ": 4.1, "effective_density_of_conduction_states_at_300_K_per_cm3": 2.1e+20, "conduction_bottom_at": "near k = (0, 0.13, 0)", "distance_to_the_next_conduction_band_eV": 0.0, "hole_mass_mₑ": 3.1, "hole_masses_by_direction_mₑ": {"along a": 2.0, "along c": 4.2, "along b": 4.3}, "hole_density_of_states_mass_mₑ": 4.4, "effective_density_of_valence_states_at_300_K_per_cm3": 2.3e+20, "valence_top_at": "near k = (0, 0, 0.2)", "distance_to_the_next_valence_band_eV": 0.0}, "ground_state": {"method": "r²SCAN", "program": "dft", "energy_above_hull_meV_per_atom": 0, "magnetic_order": "none"}, "notes_on_the_results": {"notes": ["Electrons, whose edge lies at a point near k = (0, 0.13, 0): 0.76 mₑ along c, 1.96 along b and 100 along a, with a harmonic mean of 1.64. Their density-of-states mass, with all bands and valleys, is 4.08 mₑ. At the edge's own wavevector, the next band lies 0.01 eV higher. Among the states within 0.1 eV of the edge, that vertical distance falls to zero.", "The remaining notes are on the crystal's structure and ground state.", "Without spin–orbit coupling, a wide gap in r²SCAN of an oxide of Bi is typically within about 10% of the measured edge of absorption."]}, "run_times": {"this_property": ["r²SCAN single point with band energies, 7 runs (52 atoms, 18 k-points): from 12 s (bands at 2 k-points) to 2.4 min (bands at 320 k-points) on 16 vCPUs (AMD EPYC), summing to 9.0 min.", "BoltzTraP2, band interpolation and Boltzmann transport (52 atoms, 15 bands, 470 irreducible k-points): 7 s on 4 vCPUs (Intel Xeon).", "Together these used 2.4 vCPU-hours."]}}